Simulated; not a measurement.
{"formula": "Rb2RhBr2F4", "space_group": "I4/mmm", "property": "magnetic ground state among collinear orders", "method": {"name": "r²SCAN", "program": "dft", "known_error": "On insulators without a U in our tests, it told rightly whether a magnet has a net moment or is an antiferromagnet in 124 of 135, missed measured ordered moments by 0.4 μB on average, and gave an order to 9 of 22 that really have none. Its competing phases and elements may have used any of our builds. Put on one zero, their energies agreed within 0.13 meV per atom in nine of ten, but about one magnetic run in fifty ended in another state."}, "notes": ["The moments are spins alone, and a site's is that within a sphere whose radius is about 0.4 of its atom's shortest bond. That holds only a third to three quarters of a 4d or 5d ion's spin."], "caution": "Some of these results are doubtful; see the notes after them.", "structure": {"cell": {"a": 6.886, "c": 8.504}, "sites": [["Rb", "4d", 0, 0.5, 0.25], ["Rh", "2a", 0, 0, 0], ["Br", "4e", 0, 0, 0.2919], ["F", "8h", 0.1966, 0.1966, 0]], "relaxed_in": "r²SCAN", "starting_structure": "a calculated one from the Alexandria database"}, "values": {"magnetic_order": "ferromagnetic", "kind_of_order_is_decided_in_this_method": false, "net_moment_μB_per_formula_unit": 1.0, "magnetisation_T": 0.058, "site_moments_μB": {"Rh": 0.62, "F": 0.06}, "list_of_orders": [{"order": "spins opposed in half of the Rh–Rh pairs at 6.46 Å and half at 6.89 Å", "energy_meV_per_magnetic_atom": -0.1}, {"order": "spins opposed in half of the Rh–Rh pairs at 6.46 Å and all at 6.89 Å", "energy_meV_per_magnetic_atom": 0.0}, {"order": "parallel spins", "energy_meV_per_magnetic_atom": 0}, {"order": "spins opposed in all of the Rh–Rh pairs at 6.46 Å and none at 6.89 Å", "energy_meV_per_magnetic_atom": 0.0}]}, "ground_state": {"method": "r²SCAN", "program": "dft", "energy_above_hull_meV_per_atom": 44}, "notes_on_the_results": {"notes": ["By their coarse meshes of k-points, the list's energies can be several meV off.", "The lowest orders that were compared lie within 1 meV per magnetic atom of each other, so in this method the crystal would order only below about 10 K, if at all, unless other pairs of spins couple more strongly.", "The magnetic order is undecided, since the lowest states are too close to rank with confidence. One of them has opposed spins and no net moment, and the values are for another.", "No state is clearly lower than this one, of those found from five collinear starts. The list's distances and energies, per Rh, are from rougher runs with fewer k-points, on the structure relaxed from parallel spins. With the full k-points, and relaxed only where that promised a gain, the best other state lies 0.1 meV per Rh lower. That is so slight that parallel spins are shown by convention. The gap depends on the order: in r²SCAN and on the same k-points, another state, with opposed spins and no net moment, has a gap that is 0.09 eV wider. The list leaves out the state without moments, which lies at +342.", "Without a U, the gap in r²SCAN of a compound with moments on an open d shell can be several times too narrow.", "The ground state leaves out spin–orbit coupling, which is strong on Rh, and can change or remove the moments, and with them the order and any gap."]}}